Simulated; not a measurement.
{"formula": "Sc2Cu2P3", "space_group": "C2/m", "property": "relaxed structure and formation energy", "method": {"name": "r²SCAN", "program": "dft", "known_error": "On compounds other than oxides and halides in our tests, it missed measured formation enthalpies by 0.06 eV per atom and volumes by 1.6% on average. Its competing phases and elements may have used any of our builds. Put on one zero, their energies agreed within 0.13 meV per atom in nine of ten, but about one magnetic run in fifty ended in another state."}, "notes": ["A learned potential took the relaxation's first steps, and DFT finished it. No distortion of lower symmetry was looked for, except any that an order of spins or orbitals brings, so the crystal may be unstable against one.", "The hull is built from a list of measured and predicted phases of these elements, in the same method. Most of those were relaxed by a learned potential and then loosely by DFT, which in a few left the potential's cell as it was.", "In our tests the cohesive energies of 22 transition metals missed by 0.4 eV per atom on average, and a compound carries its elements' errors in proportion.", "The states at the Fermi level are averaged over about 0.1 eV.", "A label such as Sc1 counts that element's sites, in the structure's order.", "The formation energy is relative to hcp Sc (ferromagnetic in r²SCAN, unlike the real metal; the moments lower that metal by about 40 meV per Sc atom), fcc Cu and black P (measured enthalpies usually start from red P or else from white P, which lies higher).", "Our list of phases has no other structure of this formula, so none was compared."], "values": {"formation_energy_eV_per_atom": -1.001, "energy_above_hull_meV_per_atom": 34, "cohesive_energy_eV_per_atom": 4.72, "band_gap_eV": 0.0, "states_at_fermi_level_per_eV_per_atom": 0.08, "unenhanced_sommerfeld_coefficient_mJ_per_K2_per_mol_of_atoms": 0.2, "density_g_per_cm3": 4.63, "volume_Å3_per_atom": 15.89, "magnetic_order": "none", "dimensions_of_bonding": 3, "is_polar": false, "nearest_neighbours_Å": {"P–P": 2.23, "Cu–P": 2.28, "Sc–P": 2.61}, "neighbours": {"Sc1": "7 P at 2.64 to 2.98 Å, 3 Cu (1 at 2.84 and 2 at 3.00 Å) and 1 Sc at 3.37 Å [1 more P at 3.64 Å]", "Sc2": "6 P at 2.61 to 2.77 Å, 5 Cu (1 at 3.07 and 4 at 3.11 Å) and 3 Sc (1 at 3.37 and 2 at 3.66 Å) [ScP₆ octahedron, angles 86 to 93°]", "Cu1": "4 P (1 at 2.28, 2 at 2.34 and 1 at 2.36 Å), 3 Cu (1 at 2.72 and 2 at 2.76 Å) and 3 Sc (1 at 2.84 and 2 at 3.11 Å) [CuP₄ tetrahedron]", "Cu2": "4 P (1 at 2.30, 2 at 2.32 and 1 at 2.41 Å), 2 Cu at 2.76 Å and 5 Sc (2 at 3.00, 1 at 3.07 and 2 at 3.11 Å) [CuP₄ tetrahedron]", "P1": "4 Cu (1 at 2.28, 2 at 2.32 and 1 at 2.36 Å) and 3 Sc (2 at 2.61 and 1 at 2.62 Å)", "P2": "3 Cu (2 at 2.34 and 1 at 2.41 Å) and 4 Sc (1 at 2.64, 2 at 2.68 and 1 at 2.69 Å)", "P3": "1 P at 2.23 Å, 1 Cu at 2.30 Å (P–P–Cu 114°) and 6 Sc (2 at 2.77, 2 at 2.79 and 2 at 2.98 Å)"}, "lowest_mixture_of_other_formulas": [{"formula": "ScCu2P2", "space_group": "P-3m1", "share_of_atoms": 0.714, "formation_energy_eV_per_atom": -0.772, "structure_is_from": "Alexandria"}, {"formula": "ScP", "space_group": "Fm-3m", "share_of_atoms": 0.286, "formation_energy_eV_per_atom": -1.693, "structure_is_from": "the Materials Project"}], "energy_above_that_mixture_meV_per_atom": 34}, "structure": {"cell": {"a": 13.825, "b": 3.791, "c": 10.386, "beta": 125.17}, "sites": [["Sc", "4i", 0.1092, 0, 0.4487], ["Sc", "4i", 0.2365, 0, 0.8395], ["Cu", "4i", 0.0843, 0, 0.1578], ["Cu", "4i", 0.4514, 0, 0.1844], ["P", "4i", 0.123, 0, 0.9725], ["P", "4i", 0.3366, 0, 0.6819], ["P", "4i", 0.4178, 0, 0.3775]], "relaxed_in": "r²SCAN", "before_relaxation": {"source": "a calculated one from the Alexandria database", "space_group": "C2/m", "cell": {"a": 13.834, "b": 3.804, "c": 10.432, "beta": 125.23}, "sites": [["Sc", "4i", 0.1066, 0, 0.4472], ["Sc", "4i", 0.2357, 0, 0.8382], ["Cu", "4i", 0.0858, 0, 0.1591], ["Cu", "4i", 0.4503, 0, 0.1844], ["P", "4i", 0.1235, 0, 0.9727], ["P", "4i", 0.3352, 0, 0.6797], ["P", "4i", 0.4162, 0, 0.3783]]}}, "notes_on_the_results": {"notes": ["Through its 7 P, Sc1 shares faces with 4 Sc, edges with 5 Sc and 3 Cu, and corners with 6 Sc and 7 Cu. Through its 6 P, Sc2 shares a face with 1 Sc, edges with 5 Sc and 5 Cu, and corners with 6 Sc (Sc–P–Sc 132 to 143°) and 7 Cu. Through its 4 P, Cu1 shares edges with 3 Sc and 3 Cu, and corners with 8 Sc and 4 Cu (Cu–P–Cu 108 to 112°). Through its 4 P, Cu2 shares edges with 5 Sc and 2 Cu, and corners with 6 Sc and 4 Cu (Cu–P–Cu 110 to 112°).", "The relaxed crystal is itself among the listed phases, one from Alexandria.", "No lower state came from starting with parallel spins.", "It has no gap, as the valence and conduction bands overlap, by at least 0.32 eV."]}, "run_times": {"relaxation_and_ground_state": ["The learned potential PET-MAD, first guess at the structure, which DFT may not use (14 atoms): 9 s on 4 vCPUs (Intel Xeon).", "r²SCAN single point, 2 runs (14 atoms): 12 s (144 k-points, light settings) and 18 s (48 k-points, spin-polarised) on 4 vCPUs (AMD EPYC).", "r²SCAN single point, 3 runs (14 atoms): from 9 s (144 k-points, spin-polarised, light settings) to 13 s (432 k-points) on 16 vCPUs (AMD EPYC), summing to 31 s.", "r²SCAN relaxation (14 atoms, 180 k-points, 6 steps): 17 s on 16 vCPUs (AMD EPYC).", "r²SCAN single point with band energies, 3 runs (14 atoms, 225 k-points): from 11 s (bands at 50 k-points) to 28 s (bands at 283 k-points) on 16 vCPUs, summing to 52 s.", "Together these used 29 vCPU-minutes."]}}